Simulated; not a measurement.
{"formula": "Mn11Ta4O21", "space_group": "P-3c1", "property": "Bader charges", "method": {"name": "r²SCAN+U (U = 1.7 eV on Mn), with Bader's analysis of the density", "program": "our DFT code", "known_error": "In our tests on over 100 crystals, our DFT code's and VASP's mean charges of an element differed by 0.01 e in the median, and by about 0.3 e at most, in perchlorates, where our DFT code's match a calculation with all the electrons."}, "notes": ["Sites are numbered by element in the order of the structure's list, and are given only where an element's atoms differ by 0.05 e or more.", "A Bader charge is not an oxidation state: in a salt it's usually smaller, and in an alloy it also counts how the atoms share the space.", "Our own script averages the atoms' charges, and gives any maximum of the density on a bond between two like atoms of a non-metal or metalloid to those atoms.", "The values leave out spin–orbit coupling.", "The remaining notes are on the crystal's structure and ground state.", "In our tests on oxides of divalent Mn or Ni, the gap in r²SCAN with a U was mostly too narrow, by up to 1.8 eV.", "r²SCAN+U can choose the wrong magnetic order, or give one to a crystal that really has none."], "values": {"mean_charges_e": {"Mn": 1.53, "Ta": 2.97, "O": -1.37}, "charges_of_unlike_sites_e": {"Mn1": 1.54, "Mn2": 1.51, "Mn3": 1.51, "Mn4": 1.57, "Mn5": 1.54, "Mn6": 1.55, "O1": -1.39, "O2": -1.33, "O3": -1.37, "O4": -1.4}, "mean_basin_volumes_Å3": {"Mn": 10.3, "Ta": 9.1, "O": 13.1}}, "structure": {"cell": {"a": 5.374, "c": 33.974}, "sites": [["Mn", "2b", 0, 0, 0], ["Mn", "4c", 0, 0, 0.088], ["Mn", "4d", "1/3", "2/3", 0.0201], ["Mn", "4d", "1/3", "2/3", 0.1348], ["Mn", "4d", "1/3", "2/3", 0.2264], ["Mn", "4d", "1/3", "2/3", 0.3427], ["Ta", "4c", 0, 0, 0.2051], ["Ta", "4d", "1/3", "2/3", 0.429], ["O", "6f", 0.2771, 0, 0.25], ["O", "12g", 0.0314, 0.3335, 0.6809], ["O", "12g", 0.0356, 0.3802, 0.3932], ["O", "12g", 0.0461, 0.351, 0.9634]], "relaxed_in": "r²SCAN+U (U = 1.7 eV on Mn)", "starting_structure": "a calculated one from the Materials Project"}, "ground_state": {"method": "r²SCAN+U", "program": "our DFT code", "energy_above_hull_meV_per_atom": 12, "magnetic_order": "antiferromagnetic"}, "run_times": {"this_property": ["Our DFT code, r²SCAN+U single point with Bader charges (72 atoms, 98 k-points, spin-polarised): 3.8 min on 16 vCPUs (AMD EPYC)."]}}